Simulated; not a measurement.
{"reaction": "Ir(iPr-amd)(chd) + NH3 → Ir(NH2)(chd) + HiPr-amd", "what": "Exchange of iPr-amd in (1,3-cyclohexadiene)(N,N'-diisopropylacetamidinato)iridium with NH3, in the gas", "ligands": {"iPr-amd": "N,N'-diisopropylacetamidinato", "chd": "1,3-cyclohexadiene", "NH2": "amido"}, "about": "Each species is calculated as one uncharged molecule in vacuum, in its lowest form found, whatever its form in a real solid, liquid or vapour. Molecules are chosen to fill series, and some have never been made.", "series": ["Exchange of X in Ir(chd)X with NH3, in the gas"], "method": {"program": "The DFT code, in Gaussian basis sets, with all electrons and scalar relativity (X2C).", "structures": "Shapes, conformers and spins were searched with the learned potential OrbMol-v2. The lowest few of each spin were then relaxed in PBE0-D3(BJ), which also gave the harmonic vibrations. That used x2c-TZVPPall on C and H, and the energies' basis on other atoms.", "energies": "Single points on those structures, each with a search for lower electronic states, in x2c-TZVPPall (quadruple zeta from K on) with added diffuse functions, and with no counterpoise correction. Open shells are unrestricted, and so is a singlet where that lowers it. Each species has the spin that is lowest in ωB97M-V, which is the main method. ωB97M(2) is a double hybrid. Its second-order term can fail badly for a partly filled d shell, above all in the first row.", "CCSD(T)": "On restricted Hartree–Fock orbitals, in x2c-TZVPPall, plus MP2's change on going to x2c-QZVPPall with added diffuse functions. Hf to Hg instead have cc-pwCVTZ-PP and cc-pwCVQZ-PP, with core potentials. The valence is correlated, with any shells just under it, and the rest is frozen. It isn't extrapolated to a complete basis.", "thermal_terms": "An ideal gas at 1 bar, of rigid rotors with PBE0-D3(BJ)'s unscaled harmonic vibrations. The entropy of modes under about 100 cm⁻¹ is damped by Grimme's formula. Only one conformer counts, so entropies and free energies of floppy molecules are rough. All the methods share these terms, and the spin–orbit shift.", "charges_and_bond_orders": "Intrinsic charges and spin populations come from the DFT code's own form of intrinsic atomic orbitals, and bond orders are Wiberg–Mayer indices in similar orbitals.", "spin_orbit_coupling": "Its shift is that of self-consistent two-component PBE0, in a triple-zeta basis with spin–orbit core potentials on heavy atoms. A light degenerate radical has its first-order lowering instead, and a free F, Cl or Br atom has its hydride's shift plus that lowering (an atom's from the DFT code's built-in PBE atom)."}, "check_against_measurements": "This reaction counts as unchecked, as the check had too few cases like it. On 30 measured exchange enthalpies (nearly all the mean, per ligand, of replacing all of a centre's halides, methyls or hydrides with HF or water), ωB97M-V is off by a mean of 5 kJ/mol (11%), and passes the marks that were set beforehand.", "check_of_the_search": "Of 139 random reactions that were searched again, with 2.5 times the effort and other random starts, 0 of 263 species and 2 of 32 saddles came out over 4 kJ/mol lower. The largest fall in a barrier was 41 kJ/mol (13%). The reaction enthalpies moved by a mean of 0.1 kJ/mol (0.04%). That leaves out 1 whose repeat hadn't ended.", "products_less_reactants": {"enthalpy_at_298_K_kJ_per_mol": {"ωB97M-V": 102.1, "PBE0-D3(BJ)": 94.8, "r²SCAN-D4": 89.3, "ωB97M(2)": 113.0, "CCSD(T)": 106.6}, "agreement": "The 5 values agree on its sign. They span 24 kJ/mol, or 23% of ωB97M-V's.", "its_parts_kJ_per_mol": {"ωB97M-V electronic energy": 101.4, "spin–orbit shift": -0.1, "PBE0-D3(BJ) zero-point energy": 5.3, "heating to 298 K": -4.5}, "PBE0-D3(BJ)_entropy_at_298_K_J_per_mol_K": 54, "ωB97M-V_Gibbs_energy_at_1_bar_kJ_per_mol": {"298 K": 86, "500 K": 73, "700 K": 59}, "D3(BJ)_dispersion's_part_of_PBE0's_value_kJ_per_mol": 25.0}, "barrier": {"path": "One step, in the reactant's spin, in which one molecule of the co-reactant binds to the centre, and passes a hydrogen to the leaving ligand's donor atom. No other mechanism was searched, and one may be faster. Any complex of the two reactants isn't calculated here. Where a Lewis acid meets a base such as NH3 or H2O, the barrier from their complex can be higher by 100 kJ/mol or more.", "search": "It's the lowest found in 40 tries with the learned potential OrbMol-v2, refined in ωB97M-V. Only the potential's own saddle, which lies close by, was followed downhill to both sides.", "check_against_measurements": "This kind of step is unchecked, as the check had no such case. A check on 9 measured activation energies (of β-hydride elimination from alkyls of B, Al and Ga, and of the decay of SiH4, Si2H6 and GeH4) missed its marks, as only 5 gave a saddle in PBE0. With ωB97M-V added for such saddles, 9 of the same cases give one, and ωB97M-V is off by a mean of 10 kJ/mol (6.3%), and most on Si2H6, whose saddle lies under its products. Its changes between like molecules are 83% off, and too few are clear for a verdict.", "notes": ["PBE0-D3(BJ) gave no saddle here that could be followed down to both sides, so for this barrier the structures and vibrations of the saddle and the reactants are ωB97M-V's.", "In enthalpy the saddle lies below the separate products, so parting those takes more than this barrier."], "from_the_separate_reactants_to_the_saddle_without_tunnelling": {"enthalpy_at_298_K_kJ_per_mol": {"ωB97M-V": 28.2, "PBE0-D3(BJ)": 24.1, "r²SCAN-D4": 26.2, "ωB97M(2)": 28.8}, "agreement": "The 4 values agree on its sign. They span 5 kJ/mol, or 17% of ωB97M-V's.", "its_parts_kJ_per_mol": {"ωB97M-V electronic energy": 36.4, "spin–orbit shift": -1.5, "ωB97M-V zero-point energy": -0.6, "heating to 298 K": -6.1}, "ωB97M-V_entropy_at_298_K_J_per_mol_K": -165, "ωB97M-V_Gibbs_energy_at_1_bar_kJ_per_mol": {"298 K": 77, "500 K": 111, "700 K": 143}, "D3(BJ)_dispersion's_part_of_PBE0's_value_kJ_per_mol": -18.7}, "saddle_in_ωB97M-V_with_PBE0's_charges_and_orders": {"imaginary_wavenumber_cm⁻¹": 633, "breaking": [{"bond": "N–H", "length_Å": 1.485, "order": 0.32}, {"bond": "Ir–N", "length_Å": 2.29, "order": 0.24}], "forming": [{"bond": "N–H", "length_Å": 1.149, "order": 0.54}, {"bond": "Ir–N", "length_Å": 2.132, "order": 0.44}], "moving_hydrogen's_intrinsic_charge_e": 0.3, "centre's_intrinsic_charge_e": 0.75, "atoms_Å": "Ir 0.000 0.000 0.000; C -2.555 -0.167 2.888; C -1.130 -0.592 3.210; C -0.335 0.561 3.802; N -0.442 -1.028 1.998; C -0.755 -2.222 1.351; C -1.311 -3.394 2.096; N -0.454 -2.138 0.112; C -0.487 -3.222 -0.855; C -1.689 -3.027 -1.772; C 0.819 -3.208 -1.637; H -2.529 0.669 2.188; H -3.123 -0.972 2.419; H -3.083 0.140 3.792; H -1.151 -1.412 3.939; H -0.258 1.365 3.066; H -0.827 0.949 4.693; H 0.674 0.248 4.069; H -2.223 -3.104 2.616; H -0.596 -3.723 2.851; H -1.543 -4.225 1.438; H -0.578 -4.184 -0.344; H -1.620 -2.059 -2.268; H -2.621 -3.050 -1.206; H -1.722 -3.808 -2.532; H 0.951 -2.234 -2.111; H 1.669 -3.379 -0.976; H 0.815 -3.981 -2.405; C -2.190 2.085 -0.373; C -0.979 2.825 0.220; C 0.301 2.059 -0.076; C 0.503 1.470 -1.380; C -0.629 0.733 -1.844; C -1.757 0.748 -0.958; H -2.950 1.919 0.392; H -2.669 2.692 -1.147; H -1.084 2.915 1.304; H -0.915 3.846 -0.168; H 1.193 2.472 0.389; H 1.444 1.457 -1.911; H -0.560 0.122 -2.736; H -2.572 0.079 -1.219; N 1.803 -0.505 1.019; H 0.697 -0.897 1.930; H 2.374 -1.203 0.562; H 2.404 0.281 1.227"}}, "rates": {"method": "Transition-state theory for this one path, with no tunnelling or recrossing, for a free precursor molecule in 100 Pa of the co-reactant. It's capped where the step or its reverse would outrun the collisions of hard spheres 5 Å across. Where the two bind by over about 90 kJ/mol, most of the precursor can be held as their complex, and reacts more slowly than this. It's the forward rate alone, in the high-pressure limit, so a small molecule at a reactor's pressure can be far slower, and a surface far faster. The rates aren't checked against measurements, and an error of 10 kJ/mol changes one 8-fold at 300 °C. The methods share their entropies, whose error can be tenfold too, and isn't in the spread.", "200 °C": {"log10_of_the_rate_per_s": {"ωB97M-V": -1.7, "PBE0-D3(BJ)": -1.3, "r²SCAN-D4": -1.5, "ωB97M(2)": -2.8}, "spread_across_methods_in_powers_of_ten": 1.6, "in_ωB97M-V": {"set_by": "the saddle", "ΔH_kJ_per_mol": 28, "log10_of_the_prefactor_of_exp(−ΔH/RT)_per_s": 1.4}}, "300 °C": {"log10_of_the_rate_per_s": {"ωB97M-V": -1.1, "PBE0-D3(BJ)": -0.7, "r²SCAN-D4": -0.9, "ωB97M(2)": -1.1}, "spread_across_methods_in_powers_of_ten": 0.4, "in_ωB97M-V": {"set_by": "the saddle", "ΔH_kJ_per_mol": 29, "log10_of_the_prefactor_of_exp(−ΔH/RT)_per_s": 1.6}}, "400 °C": {"log10_of_the_rate_per_s": {"ωB97M-V": -0.6, "PBE0-D3(BJ)": -0.3, "r²SCAN-D4": -0.5, "ωB97M(2)": -0.7}, "spread_across_methods_in_powers_of_ten": 0.4, "in_ωB97M-V": {"set_by": "the saddle", "ΔH_kJ_per_mol": 30, "log10_of_the_prefactor_of_exp(−ΔH/RT)_per_s": 1.7}}}, "species": [{"species": "Ir(iPr-amd)(chd)", "name": "(1,3-cyclohexadiene)(N,N'-diisopropylacetamidinato)iridium", "formula": "C14H25IrN2", "spin": "singlet", "spins_tried": ["singlet", "triplet"], "starts_relaxed": {"by the learned potential": 58, "by DFT, until clearly higher": 5}, "in_PBE0-D3(BJ)": {"bonds_to_the_centre": [{"ligand": "iPr-amd", "count": 1, "binds": "by 2 of its 2 possible donor atoms", "distances_Å": {"Ir–N": [2.07, 2.079]}, "sum_of_those_bonds'_orders": 0.89, "ligand's_intrinsic_charge_e": -0.31}, {"ligand": "chd", "count": 1, "binds": "by 4 of its 4 possible donor atoms", "distances_Å": {"Ir–C": [2.077, 2.081, 2.117, 2.123]}, "sum_of_those_bonds'_orders": 2.14, "ligand's_intrinsic_charge_e": -0.28}], "angles_degrees": {"N–Ir–N": [63], "N–Ir–chd": [148, 149]}, "centre's_charge_e": {"intrinsic": 0.59, "Bader": 0.66}, "dipole_moment_D": 2.2, "highest_filled_level_eV": -5.12, "orbital_gap_eV": 4.31, "zero_point_energy_kJ_per_mol": 970.5, "entropy_at_298_K_J_per_mol_K": 596, "strongest_harmonic_infrared_bands_[cm⁻¹,km/mol]": [[1554, 296], [1581, 160], [3015, 110], [3034, 98], [3132, 159]], "atoms_Å": "Ir 0.000 0.000 0.000; C -1.894 0.122 3.237; C -0.523 -0.542 3.182; C 0.558 0.382 3.717; N -0.189 -0.934 1.837; C -0.477 -2.109 1.293; C -1.031 -3.274 2.045; N -0.216 -2.067 -0.002; C -0.512 -3.090 -0.970; C -1.915 -2.916 -1.538; C 0.539 -3.058 -2.066; H -1.904 1.000 2.588; H -2.674 -0.557 2.887; H -2.141 0.436 4.253; H -0.549 -1.437 3.817; H 0.636 1.267 3.084; H 0.331 0.704 4.735; H 1.527 -0.118 3.714; H -2.035 -3.044 2.406; H -0.410 -3.488 2.916; H -1.083 -4.165 1.425; H -0.455 -4.073 -0.485; H -2.011 -1.926 -1.987; H -2.668 -2.998 -0.751; H -2.130 -3.668 -2.301; H 0.535 -2.083 -2.559; H 1.534 -3.217 -1.650; H 0.344 -3.826 -2.817; C -1.713 1.607 -1.810; C -1.641 2.423 -0.513; C -0.407 2.065 0.278; C 0.846 1.864 -0.350; C 0.785 1.109 -1.576; C -0.520 0.689 -1.933; H -2.622 1.001 -1.827; H -1.764 2.263 -2.686; H -2.522 2.233 0.105; H -1.642 3.499 -0.725; H -0.374 2.467 1.287; H 1.795 2.111 0.109; H 1.684 0.771 -2.074; H -0.583 -0.037 -2.739"}}, {"species": "NH3", "name": "ammonia", "formula": "H3N", "smiles": "N", "spin": "singlet"}, {"species": "Ir(NH2)(chd)", "name": "amido(1,3-cyclohexadiene)iridium", "formula": "C6H10IrN", "spin": "singlet", "spins_tried": ["singlet", "triplet"], "starts_relaxed": {"by the learned potential": 54, "by DFT, until clearly higher": 4}, "in_PBE0-D3(BJ)": {"bonds_to_the_centre": [{"ligand": "NH2", "count": 1, "distances_Å": {"Ir–N": 1.886}, "bond_order": 0.9, "relaxed_force_constant_N_per_m": 405, "ligand's_intrinsic_charge_e": -0.34}, {"ligand": "chd", "count": 1, "binds": "by 4 of its 4 possible donor atoms", "distances_Å": {"Ir–C": [2.076, 2.076, 2.124, 2.124]}, "sum_of_those_bonds'_orders": 2.24, "ligand's_intrinsic_charge_e": -0.18}], "angles_degrees": {"N–Ir–chd": [166]}, "centre's_charge_e": {"intrinsic": 0.52, "Bader": 0.54}, "dipole_moment_D": 0.24, "highest_filled_level_eV": -5.8, "orbital_gap_eV": 5.02, "zero_point_energy_kJ_per_mol": 397.0, "entropy_at_298_K_J_per_mol_K": 375, "strongest_harmonic_infrared_bands_[cm⁻¹,km/mol]": [[411, 64], [655, 48], [724, 49], [1044, 26], [3040, 69]], "atoms_Å": "Ir 0.000 0.000 0.000; N 0.317 0.953 -1.597; H 1.136 0.714 -2.142; H -0.199 1.696 -2.041; C -1.803 1.010 2.061; C -2.623 -0.025 1.279; C -1.707 -1.017 0.601; C -0.591 -1.566 1.307; C 0.165 -0.612 2.027; C -0.325 0.726 1.917; H -2.004 2.017 1.689; H -2.069 1.010 3.124; H -3.233 0.465 0.519; H -3.315 -0.564 1.936; H -2.181 -1.670 -0.126; H -0.225 -2.572 1.153; H 1.132 -0.860 2.444; H 0.338 1.509 2.274"}}, {"species": "HiPr-amd", "name": "N,N'-diisopropylacetamidine", "formula": "C8H18N2", "smiles": "CC(=NC(C)C)NC(C)C", "spin": "singlet"}], "run_times": ["search over shapes, conformers and spins, with the learned potential OrbMol-v2, 4 runs (4 to 42 atoms): 11 to 567 s each on 4 vCPUs (AMD EPYC).", "PBE0-D3(BJ) relaxations and vibrations, in the DFT code, 2 runs (28 to 42 atoms): 95 to 1,354 s each on 16 vCPUs (AMD EPYC).", "single points in four functionals, with PBE0's charges and bond orders, in the DFT code, 3 runs (28 to 42 atoms): 60 to 632 s each on 16 vCPUs (AMD EPYC).", "PBE0-D3(BJ) relaxations and vibrations, in the DFT code (4 atoms): 7 s on 4 vCPUs (AMD EPYC).", "single points in four functionals, with PBE0's charges and bond orders, in the DFT code, 2 runs (4 atoms): 7 to 15 s each on 4 vCPUs (AMD EPYC).", "PBE0-D3(BJ) relaxations and vibrations, in the DFT code (18 atoms): 629 s on 8 vCPUs (AMD EPYC).", "single points in four functionals, with PBE0's charges and bond orders, in the DFT code (18 atoms): 406 s on 8 vCPUs (AMD EPYC).", "PBE0 single points without and with spin–orbit coupling, in the DFT code, 3 runs (42 to 46 atoms): 38 to 59 s each on 16 vCPUs (AMD EPYC).", "CCSD(T) in a triple-zeta basis, and MP2 in a quadruple-zeta one, in the DFT code, 2 runs (28 to 42 atoms): 29 to 285 s each on one H200.", "PBE0 single points without and with spin–orbit coupling, in the DFT code, 2 runs (4 atoms): 3 to 4 s each on 4 vCPUs (AMD EPYC).", "CCSD(T) in a triple-zeta basis, and MP2 in a quadruple-zeta one, in the DFT code (4 atoms): 3 s on 4 vCPUs (AMD EPYC).", "PBE0 single points without and with spin–orbit coupling, in the DFT code, 2 runs (18 to 28 atoms): 14 to 17 s each on 8 vCPUs (AMD EPYC).", "CCSD(T) in a triple-zeta basis, and MP2 in a quadruple-zeta one, in the DFT code (18 atoms): 347 s on 32 vCPUs (AMD EPYC).", "search for the saddle point, with the learned potential OrbMol-v2 (46 atoms): 1,268 s on 4 vCPUs (AMD EPYC).", "PBE0-D3(BJ) saddle search and vibrations, in the DFT code (46 atoms): 103 s on 32 vCPUs (AMD EPYC).", "ωB97M-V saddle search, relaxations and vibrations, in the DFT code (46 atoms): 126 s on one H200.", "single points in four functionals, with PBE0's charges and bond orders, in the DFT code (46 atoms): 287 s on 32 vCPUs (AMD EPYC)."]}